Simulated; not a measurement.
{"formula": "AgAlSe2", "space_group": "I-42d", "property": "barrier to an ion's migration", "of": {"ion": "Ag", "charge": 1, "mechanism": "interstitial", "path": "the easiest"}, "method": {"name": "r²SCAN in a supercell, on paths from nudged elastic bands in the learned potential PET-MAD", "program": "The DFT code, with UPET 0.3.1 and ASE 3.30 for the paths", "known_error": "For insulators' own interstitials we have compared only four barriers with measurements, and plain r²SCAN was 0.2 to 0.4 eV too low for F in three fluorites, and 0.06 for Ag in AgBr."}, "notes": ["The barrier is the least energy, above the lowest form of one isolated interstitial, at which the hops that were found join into an endless path. The energy to make the interstitial, its binding to other defects, and zero-point motion are left out.", "The supercell has 64 atoms and repeats every 12.0 Å, with the crystal's lattice held. The interstitial is made by adding Ag⁺, against a uniform background charge, so no polaron goes with it.", "The potential's own values, the hops' lengths and the size corrections come from structures that the learned potential PET-MAD relaxed and DFT didn't. The potential was trained on r²SCAN, and has no notion of charge.", "Each energy has its own size correction, for the strain between the defect and its periodic copies, which the potential finds in a cell of 320 atoms.", "Fixed settings of the search for hops, unless a run says otherwise: BFGS relaxes the defect's forms to 0.015 eV/Å or for 150 steps, whichever comes first. A band starts with 5 to 9 images between its ends, and has springs of 1 eV/Å² and the improved tangent. FIRE moves it to 0.3 eV/Å or for 25 steps, and then, with its top image climbing and looser limits for the others, to 0.04 eV/Å or for 80 steps. A band that passes a resting place is split there. A top image that hasn't settled is then moved on its own, by BFGS. A hop is given up if its ends relax to other places, if over 0.12 eV/Å is left on its top image, or if an atom jumps over 2.2 Å between images. In a larger cell BFGS relaxes each form and saddle to 0.01 eV/Å or for 110 steps, with a saddle kept from moving along its band. Any band still running 120 minutes into the search is stopped, and so is any relaxation at 180 minutes.", "Fixed settings of DFT's correction of a hop: it takes up to 10 quasi-Newton steps, which start from the potential's force constants and move no atom over 0.2 Å. They end once the next is predicted to change the energy by under 0.02 eV, or 0.06 after the last that is allowed, and that change is added. A saddle whose first forces reach 0.15 eV/Å (rms) is also tested by a step off it, if any step is left.", "The remaining notes are on the crystal's structure and ground state.", "r²SCAN puts Cu's and Ag's filled d levels too high, so such a compound's gap is typically 0.6 to 1.1 eV too narrow, and can close."], "caution": "Some of these results are doubtful; see the notes after them.", "structure": {"cell": {"a": 6, "c": 10.939}, "sites": [["Ag", "4a", 0, 0, 0], ["Al", "4b", 0, 0, 0.5], ["Se", "8d", 0.2876, 0.25, 0.125]], "relaxed_in": "r²SCAN", "starting_structure": "a measured one from the Crystallography Open Database"}, "values": {"barrier_eV": 0.04, "path_crosses_the_crystal": "along a, or along a like direction in a separate row", "hops_calculated_in_DFT": [{"between": "form A and form D", "atoms_move_by_Å": [1.57, 0.76], "saddle_above_the_lowest_form_eV": 0.04}, {"between": "form B and form D", "length_Å": 1.35, "saddle_above_the_lowest_form_eV": 0.04}, {"between": "form A and form C", "atoms_move_by_Å": [1.82, 1.58], "saddle_above_the_lowest_form_eV": 0.11}], "energy_above_the_lowest_form_eV": {"form B": 0.0, "form A": 0.0, "form D": 0.04, "form C": 0.11}, "size_correction_in_the_barrier_eV": 0.0, "by_the_learned_potential_alone": {"barrier_eV": 0.08, "energies_along_the_limiting_hop_without_size_correction_eV": [0.04, 0.05, 0.06, 0.08, 0.09, 0.09, 0.09], "limiting_hop_bows_by_Å": 0.0}}, "ground_state": {"method": "r²SCAN", "program": "dft", "energy_above_hull_meV_per_atom": 0, "magnetic_order": "none"}, "notes_on_the_results": {"notes": ["As the potential relaxes it, without DFT, the interstitial can rest in several forms. Form A is a pair of Ag atoms 2.75 Å apart, in place of one on a site of Ag. Form B, which is 0.03 eV higher, is a pair of Ag atoms 2.74 Å apart, in place of one on a site of Ag. Form C, which is 0.06 eV higher, is at (0.00, 0.00, 0.23), with 4 Se at 2.66 to 2.70 Å and 3 Al at 3.05 to 3.12 Å. Form D, which is 0.08 eV higher, is at (0.25, 0.31, 0.38), with 6 Se at 2.77 to 3.21 Å, 2 Al at 2.86 Å and 2 Ag at 2.68 Å.", "The limiting hop runs uphill nearly all the way, so the barrier is the interstitial's own energy at its upper end, from which it has next to no barrier against falling back. For the lowest interstitial, the limiting saddle, the other forms and 1 of the other saddles, DFT's energy is that of a structure which the potential relaxed and DFT didn't, since DFT's forces on it were already small.", "Where the potential has the limiting hop's saddle, the Ag that moves farthest has 3 Se at 2.54 to 2.76 Å and 1 Ag at 2.68 Å (of the other atoms the nearest is Se, at 3.06 Å). If its nearest Se at the saddle had stayed where they are in the perfect crystal, they would be 2.30 to 2.73 Å away.", "On the potential's interstitial and saddle, r²SCAN found forces of 0.04 eV/Å (rms), so small that the energy to be gained by relaxing was only estimated.", "Joining hops into one network in all three directions takes 0.07 eV, by a calculation that rests partly on structures which only the potential relaxed.", "In the supercell the potential has 0.09 eV for the saddle that limits its own easiest path, and on the same structures, with no atom moved, a second potential, PET-OMat, has 0.13 eV.", "The search follows a limited number of forms and hops, and can miss a lower path. Of 11 candidate hops, 8 were followed to a saddle, and 1 of those proved to be several hops in a row."]}, "run_times": {"this_property": ["The learned potential PET-MAD, relaxations and nudged elastic bands for an interstitial's hops (65 atoms, at least 8 paths, minima and saddles relaxed again with 321 atoms): 2.7 min on 16 vCPUs (Intel Xeon).", "The learned potential PET-MAD, finite-difference Hessian to precondition DFT's steps, 7 runs (65 atoms): 39 to 48 s each on 4 vCPUs (AMD EPYC), summing to 5.3 min.", "r²SCAN single point, 8 runs (65 atoms, 1 k-point, charged cell): 19 to 25 s each on 4 vCPUs (AMD EPYC), summing to 3.2 min.", "Together these used 77 vCPU-minutes."]}}